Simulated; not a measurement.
{"step": "a step that breaks Si96–Si104, Si104–O106, O114–Hf154, Hf236–O238, O238–H239 and O238–H240 and forms Si96–O238, Si104–O238, O106–H240, Hf142–O172 and O195–H239, which the search gave in place of Si–O + H₂O → Si–OH + H–O", "site": "one of the stack's own Si–O bonds", "place": "0.4 Å into the Si from interface 1, the upper (001) face of Si under HfO₂", "stack": "HfO₂ on Si(001)", "model": "The clean cell has 237 atoms and is 10.9 × 10.9 Å in the plane. It repeats 17 Å of Si and 14 Å of amorphous HfO₂, with no vacuum. The cell is a periodic stack of 17 Å of Si(001), at its own r²SCAN lattice in the plane, and 14 Å of amorphous HfO₂, of about 10.0 g/cm³. The channel's two faces have 24 Si–O and 4 Si–H bonds, and 2 Si–Si between their own atoms. The film has just enough oxygen to close every shell. The learned potentials NEP89 and PET-MAD melted the film and cooled it over about 160 ps, with restraints that kept the faces' chosen bonds, the layers and a small dipole, and kept it from crystallising. It was chosen from several such quenches for a clean gap and a weak field in the channel, in r²SCAN. r²SCAN made and undid 24 defects in it, to let it settle, and relaxed its atoms and its period. A real interface has many local structures, and this is only one model.", "method": "Plane-wave PAW DFT in our DFT code, with waves that fade out about a cutoff of 510 eV and end at 561, the one k-point (¼, ¼, ¼) and 0.01 eV of Gaussian smearing. A model of springs sketched routes for this step, with its possible partners and the sides from which they meet. PET-MAD and another learned potential followed those, and proposed 4 routes. The meta-GGA r²SCAN took a single point at each one's top, and relaxed the ends of each, with all atoms free in a fixed lattice. It ran a climbing-image nudged elastic band of five inner images on 1 of them. The screened hybrid HSE06 then relaxed that route's ends and band again. The values in the double range-separated hybrid HISS are single points on HSE06's structures. The values in r²SCAN+rVV10 and the GGA RPBE are single points on r²SCAN's structures. The periodic images of each stage's fitted dipole are removed by this study's own model of layered dielectrics. Every functional's start, top and end were solved with a search for lower electronic states. This is one step at one site of one model, and another mechanism can be lower. The energies have no vibrations, tunnelling or temperature.", "known_errors": "Against 10 measured activation energies of H₂'s reaction with dangling bonds and of the H's loss, with zero-point terms, HSE06 was 0.35 eV off on average (16% of their size). That missed our marks, but beat predicting no change between like cases. The others' mean misses were: HISS 0.36 eV (17%), r²SCAN 0.39 eV (18%). At the Si and Ge of a channel, its barriers counted from H₂ in the gas were on average 0.33 eV too low (21%), and its energies to free an H atom 0.48 eV too high (18%). Some of the measured barriers count from H₂ dissolved in the oxide, which could move that first error by 0.1 eV (6%) either way. Those are all in Si, SiGe, SiC or SiO₂, and no other material's, passivant's or step's energy was checked. In 162 cases drawn at random, a wider search from another seed found a top over 0.1 eV lower in r²SCAN for 11, by up to 1.05 eV (65% of its barrier). In 124 cases, VASP's r²SCAN barrier on the same structures differed by 0.01 eV on average (0.9%).", "notes": ["The path was begun for the named step, so a more direct one between these ends can be much lower.", "In HSE06 and r²SCAN the step between the relaxed ends differs from its name, as Si96–Si104 also breaks, O238–H239 also breaks, Si96–O238 also forms and O195–H239 also forms."], "conventions": "The reaction energy is the end's less the start's. Each is this route's own local minimum, with the reactants or the products side by side, and their lowest form can lie well under it. Atoms keep their numbers in the clean stack, but for added ones and the site's own H, which follow those, and z runs across the layers. Each near atom is given in one periodic image, so a bond may cross the cell's edge. An IAO charge is an atom's charge in our DFT code's intrinsic atomic orbitals.", "bonds_in_HSE06": {"broken": ["Si96–Si104", "Si104–O106", "O114–Hf154", "Hf236–O238", "O238–H239", "O238–H240"], "formed": ["Si96–O238", "Si104–O238", "O106–H240", "Hf142–O172", "O195–H239"]}, "barrier_eV": {"HSE06": 1.42, "HISS": 1.59, "r²SCAN": 1.49, "r²SCAN+rVV10": 1.5, "RPBE": 1.39}, "reverse_barrier_eV": {"HSE06": 0.86, "HISS": 0.86, "r²SCAN": 0.79, "r²SCAN+rVV10": 0.77, "RPBE": 0.82}, "reaction_energy_eV": {"HSE06": 0.56, "HISS": 0.73, "r²SCAN": 0.71, "r²SCAN+rVV10": 0.72, "RPBE": 0.57}, "eV over the neutral site alone and H₂O in the gas": {"start": {"HSE06": 0.24, "HISS": 0.14, "r²SCAN": 0.0, "r²SCAN+rVV10": -0.23, "RPBE": 0.82}, "top": {"HSE06": 1.66, "HISS": 1.73, "r²SCAN": 1.49, "r²SCAN+rVV10": 1.26, "RPBE": 2.21}, "end": {"HSE06": 0.8, "HISS": 0.87, "r²SCAN": 0.71, "r²SCAN+rVV10": 0.49, "RPBE": 1.39}}, "agreement_of_the_functionals": {"spread_of_the_barrier": "0.20 eV, or 14% of HSE06's barrier", "all_give_the_reaction_energy_one_sign": true}, "paths": {"HSE06": {"distance_along_it_angstrom": [0.0, 1.79, 3.26, 4.79, 6.21, 7.71, 8.78], "uncorrected_energy_eV": [0.0, 0.16, 0.3, 0.32, 0.87, 1.49, 0.68], "lengths_angstrom": {"Si96–Si104": [2.33, 2.34, 2.33, 2.33, 2.33, 2.39, 2.72], "Si96–O238": [3.71, 3.34, 2.89, 2.68, 2.68, 2.02, 1.71], "Si104–O106": [1.72, 1.72, 1.74, 1.79, 2.38, 3.09, 3.43], "Si104–O238": [3.48, 3.11, 2.78, 1.77, 1.71, 1.73, 1.73], "O106–H240": [3.25, 3.36, 2.93, 2.39, 1.84, 1.3, 1.02], "O114–Hf154": [2.29, 2.31, 2.3, 2.36, 2.79, 3.12, 3.14], "Hf142–O172": [3.03, 2.98, 2.6, 2.45, 2.49, 2.52, 2.5], "O195–H239": [3.04, 2.15, 1.72, 1.02, 1.02, 0.98, 0.97], "Hf236–O238": [2.41, 2.51, 3.12, 3.23, 3.31, 3.67, 4.07], "O238–H239": [0.97, 0.98, 0.99, 1.45, 1.41, 1.75, 2.09], "O238–H240": [0.99, 0.96, 0.97, 0.97, 0.96, 1.07, 1.46]}}, "r²SCAN": {"distance_along_it_angstrom": [0.0, 1.74, 3.54, 4.74, 6.03, 7.63, 8.7], "uncorrected_energy_eV": [0.0, 0.13, 0.48, 0.36, 0.85, 1.56, 0.83], "lengths_angstrom": {"Si96–Si104": [2.33, 2.34, 2.33, 2.33, 2.34, 2.38, 2.72], "Si96–O238": [3.69, 3.34, 3.0, 2.71, 2.68, 2.02, 1.71], "Si104–O106": [1.72, 1.73, 1.75, 1.8, 2.29, 3.07, 3.41], "Si104–O238": [3.46, 3.11, 2.24, 1.79, 1.72, 1.73, 1.73], "O106–H240": [3.24, 3.37, 2.91, 2.35, 1.93, 1.27, 1.02], "O114–Hf154": [2.29, 2.31, 2.32, 2.35, 2.71, 3.08, 3.1], "Hf142–O172": [3.03, 3.01, 2.72, 2.49, 2.48, 2.52, 2.5], "O195–H239": [3.0, 2.14, 1.49, 1.07, 1.03, 0.99, 0.97], "Hf236–O238": [2.41, 2.49, 2.62, 3.2, 3.3, 3.67, 4.05], "O238–H239": [0.97, 0.98, 1.03, 1.32, 1.41, 1.73, 2.06], "O238–H240": [0.99, 0.97, 0.96, 0.96, 0.96, 1.09, 1.46]}}}, "hydrogen's_vibrations_in_r²SCAN": {"moving_atoms_with_all_others_held": ["H239", "H240"], "harmonic_modes_per_cm": {"start": [497, 644, 886, 1565, 3075, 3565], "top": [867, 988, 1018, 1223, 1646, 3204], "end": [747, 874, 951, 1204, 2437, 3488]}, "note": "The top's unstable mode needs atoms that are held here, so it isn't among these, and the top's zero-point term keeps a mode too many.", "zero_point_energy_to_add_eV": {"barrier": {"H": -0.08, "D": -0.056}, "reverse_barrier": {"H": -0.047, "D": -0.033}, "reaction_energy": {"H": -0.033, "D": -0.023}}}, "rates": {"about": "Estimates as (kT/h) exp(−barrier/kT), with any zero-point term above, and with no entropy or tunnelling. They are for atoms that already lie as at that end, so the supply of a reactant isn't in them. A barrier under 0.15 eV has none, nor has a path with no top between its ends, or an end that is held or that lies over a dip. The isotope ratio is from the harmonic partition functions of the modes above. An error of 0.1 eV is a factor of 18 at 125 °C, and of 6 at 400 °C.", "forward at 125 °C": {"log10_per_second": {"HSE06": -4.0, "HISS": -6.2, "r²SCAN": -4.9, "r²SCAN+rVV10": -5.1, "RPBE": -3.7}, "spread_in_decades": 2.5, "rate_over_that_with_D_for_every_moving_H": 2.2}, "forward at 400 °C": {"log10_per_second": {"HSE06": 3.1, "HISS": 1.8, "r²SCAN": 2.6, "r²SCAN+rVV10": 2.5, "RPBE": 3.3}, "spread_in_decades": 1.5, "rate_over_that_with_D_for_every_moving_H": 1.6}, "reverse at 125 °C": {"log10_per_second": {"HSE06": 2.6, "HISS": 2.6, "r²SCAN": 3.5, "r²SCAN+rVV10": 3.8, "RPBE": 3.1}, "spread_in_decades": 1.2, "rate_over_that_with_D_for_every_moving_H": 1.5}, "reverse at 400 °C": {"log10_per_second": {"HSE06": 7.1, "HISS": 7.1, "r²SCAN": 7.6, "r²SCAN+rVV10": 7.7, "RPBE": 7.4}, "spread_in_decades": 0.6, "rate_over_that_with_D_for_every_moving_H": 1.3}}, "electrons_in_HSE06": {"gap of Si, eV": 1.13, "start": {"iao_charges": {"O238": -0.72, "H239": 0.4, "H240": 0.38, "Si104": 1.03, "O106": -0.84}}, "top": {"iao_charges": {"O238": -0.82, "H239": 0.38, "H240": 0.37, "Si104": 0.79, "O106": -0.83}, "localised orbitals over the valence edge of Si": [{"eV": 0.41, "spin": "both", "filling": 1.0, "largest_shares": {"Si104": 0.2, "Si96": 0.09, "Si88": 0.09, "Si95": 0.09}}]}, "end": {"iao_charges": {"O238": -0.85, "H239": 0.39, "H240": 0.39, "Si104": 0.68, "O106": -0.77}, "localised orbitals over the valence edge of Si": [{"eV": 0.62, "spin": "both", "filling": 1.0, "largest_shares": {"Si104": 0.24, "Si95": 0.09, "Si78": 0.07, "Si88": 0.06}}]}}, "ends_in_HSE06": {"start": [{"atom": "O238", "bonds_angstrom": {"H239": 0.966, "H240": 0.989, "Hf236": 2.413}, "bond_angles_degrees": [97.0, 107.3, 110.1]}, {"atom": "H239", "bonds_angstrom": {"O238": 0.966}}, {"atom": "H240", "bonds_angstrom": {"O238": 0.989}}, {"atom": "Si104", "bonds_angstrom": {"O115": 1.601, "O106": 1.722, "Si95": 2.275, "Si96": 2.331}, "bond_angles_degrees": [97.3, 101.1, 109.9, 110.7, 116.7, 120.9]}, {"atom": "O106", "bonds_angstrom": {"Si97": 1.714, "Si104": 1.722, "Hf236": 2.274}, "bond_angles_degrees": [95.9, 128.9, 132.6]}], "end": [{"atom": "O238", "bonds_angstrom": {"Si96": 1.706, "Si104": 1.728}, "bond_angles_degrees": [104.6]}, {"atom": "H239", "bonds_angstrom": {"O195": 0.969}}, {"atom": "H240", "bonds_angstrom": {"O106": 1.018}}, {"atom": "Si104", "bonds_angstrom": {"O115": 1.633, "O238": 1.728, "Si95": 2.329}, "bond_angles_degrees": [92.8, 103.2, 111.0]}, {"atom": "O106", "bonds_angstrom": {"H240": 1.018, "Si97": 1.685, "Hf236": 2.138}, "bond_angles_degrees": [103.1, 124.9, 129.2]}]}, "near_atoms_in_HSE06_angstrom": {"start": {"H240": [2.46, 0.6, 1.4], "O238": [1.66, 0.16, 1.03], "O106": [-0.3, 1.22, -0.18], "Si104": [-1.22, -0.04, -0.92], "H239": [1.6, -0.71, 1.44], "O173": [-1.51, 0.44, 2.14], "Si97": [0.99, 2.19, -0.75], "Si96": [0.19, -1.63, -1.87], "Hf236": [0.03, 1.64, 2.03], "O115": [-2.31, -0.76, 0.0], "O157": [0.74, 0.31, 3.37], "O195": [-0.68, -2.34, 2.63], "Si99": [1.97, -2.53, -0.58], "Si91": [2.69, 1.0, -1.89], "Si95": [-2.66, 1.16, -2.2], "O108": [1.33, 2.85, 0.73], "O110": [1.63, -2.85, 0.99], "Si100": [3.66, -0.81, -0.75], "Hf154": [-3.31, -0.48, 1.71], "H111": [4.07, -0.43, 0.62], "Hf142": [-1.01, -0.66, 3.94], "Si94": [-0.05, 3.8, -2.02], "O164": [3.3, 1.77, 2.24], "O191": [-2.81, -1.4, 3.4], "Hf146": [0.87, -3.61, 2.69], "O114": [-3.56, -2.69, 1.19], "Si88": [-1.28, -3.05, -3.08], "O145": [1.29, 2.8, 3.49], "Hf168": [2.49, 1.15, 4.32], "Si87": [-4.08, -0.36, -3.22], "Si103": [-4.15, -3.25, -0.24], "Hf163": [-2.44, -3.54, 3.16], "O172": [1.09, 0.37, 5.87], "Si92": [-5.33, -1.75, -1.75], "Hf224": [5.33, 1.54, 2.45]}, "top, those over 0.1 Å from the start": {"H240": [0.0, 0.0, 0.0], "O238": [-0.35, -1.0, -0.14], "O106": [0.16, 1.29, 0.08], "Si104": [-1.82, -0.81, -1.04], "H239": [-0.46, -1.71, 1.46], "O173": [-1.53, 0.67, 2.09], "Si97": [1.22, 2.28, -0.67], "Si96": [0.13, -1.91, -1.87], "Hf236": [0.0, 1.96, 2.01], "O115": [-3.0, -0.91, 0.08], "O157": [0.82, 0.46, 3.04], "O195": [-0.48, -2.09, 2.37], "Si99": [1.99, -2.71, -0.64], "Si91": [2.77, 0.92, -1.82], "Si95": [-2.6, 1.09, -2.02], "O108": [1.45, 3.17, 0.72], "O110": [1.67, -3.08, 0.92], "Si100": [3.64, -0.94, -0.66], "Hf154": [-3.34, -0.16, 1.87], "H111": [3.8, -0.57, 0.76], "Hf142": [-0.88, -0.4, 3.93], "Si94": [0.03, 3.7, -2.03], "O164": [3.26, 1.93, 2.3], "O191": [-2.65, -1.32, 3.34], "Hf146": [0.98, -3.54, 2.69], "O114": [-3.26, -3.2, 1.19], "Si88": [-1.19, -3.26, -3.22], "O145": [1.23, 2.95, 3.53], "Hf168": [2.44, 1.23, 4.24], "Si87": [-4.02, -0.44, -3.13], "Si103": [-4.01, -3.41, -0.24], "Hf163": [-2.5, -3.47, 3.1], "O172": [0.87, 0.37, 5.57], "Si92": [-5.29, -1.85, -1.65], "Hf224": [5.25, 1.68, 2.49]}, "end, those over 0.1 Å from the start": {"H240": [-0.14, 0.2, -0.24], "O238": [-0.54, -1.17, -0.57], "O106": [0.14, 1.14, 0.04], "Si104": [-2.15, -1.09, -1.2], "H239": [-0.51, -1.78, 1.42], "O173": [-1.52, 0.63, 2.1], "Si97": [1.22, 2.19, -0.71], "Si96": [0.37, -1.9, -1.81], "Hf236": [-0.02, 1.93, 2.02], "O115": [-3.05, -0.83, 0.14], "O157": [0.83, 0.43, 3.05], "O195": [-0.49, -2.13, 2.33], "Si99": [2.17, -2.72, -0.58], "Si91": [2.83, 0.9, -1.84], "Si95": [-2.61, 1.02, -2.06], "O108": [1.38, 3.02, 0.73], "O110": [1.74, -3.08, 0.95], "Si100": [3.75, -0.93, -0.66], "Hf154": [-3.36, -0.16, 1.91], "H111": [3.92, -0.5, 0.75], "Hf142": [-0.88, -0.42, 3.94], "Si94": [0.05, 3.67, -2.03], "O164": [3.25, 1.91, 2.31], "O191": [-2.64, -1.34, 3.36], "Hf146": [0.98, -3.57, 2.69], "O114": [-3.22, -3.21, 1.18], "O145": [1.21, 2.92, 3.53], "Hf168": [2.44, 1.21, 4.24], "Si103": [-4.0, -3.47, -0.23], "Hf163": [-2.5, -3.48, 3.1], "O172": [0.86, 0.34, 5.57], "Si92": [-5.23, -1.88, -1.66], "Hf224": [5.24, 1.68, 2.48]}}, "run_times": ["r²SCAN relaxation in our DFT code (237 atoms): 120 s on 16 vCPUs (AMD EPYC).", "r²SCAN single point with a search for lower states in our DFT code, 4 runs (237 to 240 atoms): 243 to 1,167 s each on 16 vCPUs (AMD EPYC).", "sketches of the reaction's routes from a model of springs: 4 s on 2 vCPUs (AMD EPYC).", "searches for saddles and their ends with a learned potential, and not DFT (240 atoms): 42 s on one shared H100.", "r²SCAN single point in our DFT code, 4 runs (240 atoms): 68 to 91 s each on 16 vCPUs (AMD EPYC, Intel Xeon).", "r²SCAN relaxation of a reaction's end in our DFT code, 8 runs (240 atoms): 232 to 598 s each on 16 vCPUs (AMD EPYC, Intel Xeon, Intel Xeon 6975P-C).", "search of the reaction's routes with the learned potential PET-MAD (240 atoms): 1,173 s on 16 vCPUs (AMD EPYC).", "r²SCAN elastic band in our DFT code (240 atoms): 1,929 s on 16 vCPUs (AMD EPYC).", "HSE06 relaxation in our DFT code (237 atoms): 712 s on 16 vCPUs (AMD EPYC).", "HSE06 single point with a search for lower states in our DFT code, 4 runs (237 to 240 atoms): 1,194 to 2,387 s each on 32 vCPUs (AMD EPYC, Intel Xeon).", "HSE06 relaxation of a reaction's end in our DFT code, 2 runs (240 atoms): 522 to 874 s each on 16 vCPUs (AMD EPYC, Intel Xeon 6975P-C).", "HSE06 elastic band in our DFT code (240 atoms): 4,856 s on 32 vCPUs (AMD EPYC).", "HISS single point with a search for lower states in our DFT code, 4 runs (237 to 240 atoms): 1,302 to 2,041 s each on 32 vCPUs (AMD EPYC, Intel Xeon).", "RPBE single point with a search for lower states in our DFT code, 4 runs (237 to 240 atoms): 183 to 224 s each on 16 vCPUs (AMD EPYC, AMD EPYC 9755, Intel Xeon).", "r²SCAN+rVV10 single point with a search for lower states in our DFT code, 4 runs (237 to 240 atoms): 189 to 830 s each on 16 vCPUs (AMD EPYC, AMD EPYC 9755).", "r²SCAN displacements of hydrogen in our DFT code, 3 runs (240 atoms): 613 to 810 s each on 16 vCPUs (AMD EPYC 9755, Intel Xeon, Intel Xeon 6975P-C)."]}